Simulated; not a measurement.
{"formula": "Mn2AgAu9", "space_group": "P4/mmm", "property": "electric field gradients and quadrupole couplings", "method": {"name": "r²SCAN", "program": "dft", "known_error": "These runs use the DFT code's usual PAW data, as the ground state did."}, "notes": ["The gradients are for atoms at rest. Vzz is the tensor's principal value of largest size. A coupling is the size of eQVzz/h, for the isotope's tabulated quadrupole moment Q (Stone, IAEA, INDC(NDS)-0833, 2021). A site's number counts its element's sites in the structure's order.", "Spin–orbit coupling is left out, which can move the gradients at and beside Au. In our tests it moved some heavy elements' by next to nothing, and Bi's in Bi₂Se₃ by over half.", "The remaining notes are on the crystal's structure and ground state.", "r²SCAN can give a metal moments that are too large, or that the real one lacks, and can choose the wrong order."], "caution": "Some of these results are doubtful; see the notes after them.", "structure": {"cell": {"a": 4.102, "c": 12.254}, "sites": [["Mn", "2g", 0, 0, 0.3329], ["Ag", "1a", 0, 0, 0], ["Au", "1c", 0.5, 0.5, 0], ["Au", "2e", 0, 0.5, 0.5], ["Au", "2h", 0.5, 0.5, 0.335], ["Au", "4i", 0, 0.5, 0.1706]], "relaxed_in": "r²SCAN", "starting_structure": "a calculated one from the Alexandria database"}, "values": {"sites": {"Mn": {"Vzz_1e21_V_per_m2": -0.09, "asymmetry": 0.42, "isotope": "55Mn", "quadrupole_coupling_size_MHz": 0.728, "highest_NQR_line_MHz": 0.212}, "Ag": {"Vzz_1e21_V_per_m2": null}, "Au1": {"Vzz_1e21_V_per_m2": -2.92, "asymmetry": 0.04, "Vzz_axis": "along c", "isotope": "197Au", "quadrupole_coupling_size_MHz": 38.7, "highest_NQR_line_MHz": 19.3}, "Au2": {"Vzz_1e21_V_per_m2": -6.73, "asymmetry": 0.06, "Vzz_axis": "at right angles to c", "isotope": "197Au", "quadrupole_coupling_size_MHz": 89.1, "highest_NQR_line_MHz": 44.6}, "Au3": {"Vzz_1e21_V_per_m2": -5.64, "asymmetry": 0.21, "Vzz_axis": "along c", "isotope": "197Au", "quadrupole_coupling_size_MHz": 74.7, "highest_NQR_line_MHz": 37.6}, "Au4": {"Vzz_1e21_V_per_m2": -5.55, "asymmetry": 0.18, "Vzz_axis": "at right angles to c", "isotope": "197Au", "quadrupole_coupling_size_MHz": 73.4, "highest_NQR_line_MHz": 36.9}}}, "ground_state": {"method": "r²SCAN", "program": "dft", "energy_above_hull_meV_per_atom": 26, "magnetic_order": "antiferromagnetic"}, "notes_on_the_results": {"notes": ["In 10²¹ V/m², Vzz comes out as +0.4 (asymmetry 0.71) at Ag. That isn't given as a value, since it changes much with the k-points.", "At Au1, a coarser mesh of k-points changes the gradient by 19%.", "By Löwdin's projections in the DFT code, Au2's d orbitals hold 9.75 electrons, and dxy + dx²−y² − (dxz + dyz)/2 − dz² is 0.00, with z along the axis of Vzz; Au3's d orbitals hold 9.74 electrons, and dxy + dx²−y² − (dxz + dyz)/2 − dz² is 0.00, with z along the axis of Vzz; Au4's d orbitals hold 9.76 electrons, and dxy + dx²−y² − (dxz + dyz)/2 − dz² is 0.00, with z along the axis of Vzz. These counts move charge from anions to cations, so they compare only between sites with like neighbours, and to about 0.03 electron. A positive imbalance makes Vzz more positive, but uneven p orbitals, which aren't counted, often outweigh it.", "The gradient at Au1, Au2, Au3 and Au4 is less sure than the known error says. Those of linear gold(I) were 11 to 38% too small, and those of square-planar gold(III) up to 1.9 mm/s off, most of all where the measured one is near zero.", "At Mn, a coarser mesh of k-points may change the gradient by up to a quarter, or by 0.04 × 10²¹ V/m² where it is small.", "The gradients are those of the magnetic state, whose order, uneven filling of the orbitals or slight distortion can give a site a gradient or an asymmetry that the structure's symmetry forbids. Where it makes a site's atoms differ, the largest is given. Vzz runs from −6.73 to −5.28 at Au2 and from −5.55 to −4.84 at Au4. An NQR line leaves out the hyperfine field of that order, which would split it.", "The remaining notes are on the crystal's structure and ground state.", "In its magnetic order, a distortion strains the crystal by up to 0.4%, which is averaged out in the structure that is given."]}, "run_times": {"this_property": ["r²SCAN single point with electric field gradients (24 atoms, 480 k-points, spin-polarised): 3.9 min on 16 vCPUs (Intel Xeon).", "r²SCAN single point with electric field gradients on a coarser k-mesh as a check (24 atoms, 216 k-points, spin-polarised): 4.2 min on 16 vCPUs (Intel Xeon).", "r²SCAN single point (24 atoms, 216 k-points, spin-polarised): 2.4 min on 16 vCPUs (Intel Xeon).", "Together these used 2.8 vCPU-hours."]}}